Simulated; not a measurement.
{"formula": "CsErS2", "space_group": "P6_3/mmc", "property": "barrier to an atom's migration", "of": {"atom": "S", "mechanism": "interstitial", "path": "the easiest that leads in all three directions"}, "method": {"name": "r²SCAN+rVV10 in a supercell, on paths from nudged elastic bands in the learned potential PET-OMat", "program": "Our DFT code, with UPET 0.3.1 and ASE 3.30 for the paths", "known_error": "For insulators' own interstitials we have compared only four barriers with measurements, and plain r²SCAN was 0.2 to 0.4 eV too low for F in three fluorites, and 0.06 for Ag in AgBr."}, "notes": ["The barrier is the least energy, above the lowest form of one isolated interstitial, at which the hops that were found join into one network in three directions. The energy to make the interstitial, its binding to other defects, and zero-point motion are left out.", "The supercell has 72 atoms and repeats every 12.0 Å, with the crystal's lattice held. The supercell is neutral, but its interstitial may pass charge to the crystal's bands, and a real one may be charged.", "Each energy has its own size correction, for the strain between the defect and its periodic copies, which the potential finds in a cell of 216 atoms.", "The search follows a limited number of forms and hops, and can miss a lower path.", "Fixed settings of the search for hops, unless a run says otherwise: BFGS relaxes the defect's forms to 0.015 eV/Å or for 150 steps, whichever comes first. Each hop is first relaxed halfway along, in up to 5 of the roomiest ways past the atoms in between. Only hops that may bear on a barrier, and a few more, get a band, by one of those ways. Another way gets one only if its middle lies below that band's top, so a lower way can be missed. A band starts with 5 to 9 images between its ends, and has springs of 1 eV/Å² and the improved tangent. FIRE moves it to 0.3 eV/Å or for 25 steps, and then, with its top image climbing and looser limits for the others, to 0.04 eV/Å or for 80 steps. A band that passes a resting place is split there. A top image that hasn't settled is then moved on its own, by BFGS. A hop is given up if its ends relax to other places, if over 0.12 eV/Å is left on its top image, or if an atom jumps over 2.2 Å between images. In a larger cell BFGS relaxes each form and saddle to 0.01 eV/Å or for 110 steps, with a saddle kept from moving along its unstable mode, or along its band if none is found. It counts as lost there if its fastest atom's distance to one of its 4 nearest neighbours changes by over 0.3 Å. Any band still running 120 minutes into the search is stopped, and so is any relaxation at 180 minutes.", "Fixed settings of the denser bands in PET-OMat: up to 12 hops that still have no saddle, and may decide the easiest path or the barrier that was asked for, get such bands from two starts, and keep the lower. Those have 7 to 35 images between their ends, whatever number the run has set, and springs of 5 eV/Å². FIRE moves them whole for up to 250 steps, and only then do their top images climb, by BFGS. They are given up 220 minutes into the search, and in this potential the search's other two limits on time are 180 minutes longer than usual.", "Fixed settings of DFT's correction of a hop: it takes up to 10 quasi-Newton steps, which start from the potential's force constants and move no atom over 0.2 Å. They end once the next is predicted to change the energy by under 0.02 eV, or 0.06 after the last that is allowed, and that change is added. A saddle whose first forces reach 0.15 eV/Å (rms) is also tested by a step off it, if any step is left.", "The remaining notes are on the crystal's structure and ground state.", "Er is calculated as trivalent, with its 4f electrons held in the core, so their moment and levels are left out. Its PAW file is pslibrary's, regenerated with an added f projector that was set by agreement with VASP.", "The gap in r²SCAN+rVV10 is usually too narrow, but the 4f levels that are left out, above all Pr's and Tb's, can really lie inside a wide gap, and make the real one narrower still."], "caution": "Some of these results are doubtful; see the notes after them.", "structure": {"cell": {"a": 4.014, "c": 15.987}, "sites": [["Cs", "2c", "1/3", "2/3", 0.25], ["Er", "2a", 0, 0, 0], ["S", "4f", "1/3", "2/3", 0.5909]], "relaxed_in": "r²SCAN+rVV10", "starting_structure": "a calculated one from the Open Quantum Materials Database"}, "values": {"barrier_in_all_three_directions_eV": 0.9, "hops_calculated_in_DFT": [{"between": "form A and form B", "atoms_move_by_Å": [3.87, 1.08], "saddle_above_the_lowest_form_eV": 0.88}, {"between": "form A and form B", "atoms_move_by_Å": [4.05, 1.08], "saddle_above_the_lowest_form_eV": 0.88}, {"between": "form A and form A", "atoms_move_by_Å": [3.48, 1.08, 1.08], "saddle_above_the_lowest_form_eV": 0.9}, {"between": "form A and form A", "atoms_move_by_Å": [3.59, 1.08, 1.08], "saddle_above_the_lowest_form_eV": 0.94}], "neighbours_of_the_atom_that_moves_farthest": {"at_the_limiting_saddle": "2 Er at 2.48 Å and 2 S at 2.31 to 2.34 Å", "nearest_other_atom_there": "Er at 3.36 Å", "nearest_Er_there_had_they_not_moved": "2.01 Å"}, "size_correction_in_the_barrier_eV": -0.16, "by_the_learned_potential_alone": {"barrier_in_all_three_directions_eV": 0.91, "energies_along_the_limiting_hop_without_size_correction_eV": [0.0, 0.35, 0.39, 0.73, 1.07, 0.83, 0.48, 0.3, 0.0], "limiting_hop_bows_by_Å": 0.6}}, "ground_state": {"method": "r²SCAN+rVV10", "program": "our DFT code", "energy_above_hull_meV_per_atom": 0, "magnetic_order_without_4f_moments": "none"}, "notes_on_the_results": {"notes": ["The potential's own figures, the hops' lengths, the neighbours at the saddle and the size corrections come from structures that the learned potential PET-OMat relaxed and DFT didn't. The potential was trained on PBE.", "As the potential relaxes it, without DFT, the interstitial can rest in several forms. Form A is a pair of S atoms 2.09 Å apart, in place of one on a site of S. Form B, which is 0.32 eV higher, is at (0.39, 0.19, 0.15), with 1 Er at 2.69 Å, 3 Cs at 3.04 to 3.46 Å and 1 S at 2.04 Å.", "For the lowest interstitial, the limiting saddle and the other saddles, DFT's energy is that of a structure which the potential relaxed and DFT didn't, since DFT's forces on it were already small. The path also needs 1 other kind of hop, with a lower saddle, which this calculation left to the potential.", "The interstitial and the saddle were both started with a spin, and ended with none.", "On the potential's interstitial and saddle, r²SCAN+rVV10 found forces of 0.04 eV/Å (rms), for which the change from relaxing, under 0.02 eV, was only estimated.", "Of 40 candidate hops, the potential has a finished band for 35. The search dropped 4 of the 40 beforehand, for lying over about 5 eV halfway or for sliding to another resting place. With no correction for the cell's size, it has the limiting hop's top at 1.07 eV. The lowest hops that this calculation left to the potential are one from form A to form A, in which the interstitial only turns in place, 2 atoms moving by 1.18 and 0.90 Å, with its top at 0.35 eV; one from form A to form A, in which 3 atoms move together, by 1.93, 1.08 and 1.08 Å, at 0.38 eV; one from form A to form B, in which 2 atoms move together, by 1.08 and 0.94 Å, at 0.38 eV. Those with no finished band include one from form B to form B, of 3.87 Å, whose roughly relaxed middle lies at 2.49 eV.", "The easiest path, which crosses the crystal in the ab plane, takes 0.39 eV, by a calculation that rests partly on structures which only the potential relaxed.", "For such a defect a potential can be much farther from DFT than for a simple ion in a salt. To the potential this lattice is squeezed, with a mean pressure of 1.4 GPa, which can shift its own values.", "In the supercell the potential has 0.38 eV for the saddle that limits its own easiest path, and on the same structures, with no atom moved, a second potential, MACE-MPA-0, has 0.43 eV."]}, "run_times": {"this_property": ["The learned potential PET-OMat, relaxations and nudged elastic bands for an interstitial's hops, then single points of the smaller cell in MACE-MPA-0 (73 atoms, at least 35 paths, minima and saddles relaxed again with 217 atoms): 48 min on 16 vCPUs (AMD EPYC).", "The learned potential PET-OMat, finite-difference Hessian to precondition DFT's steps, 5 runs (73 atoms): 27 to 52 s each on 4 vCPUs, summing to 3.0 min.", "Our DFT code, r²SCAN+rVV10 single point, 5 runs (73 atoms, 1 k-point, spin-polarised): 14 to 58 s each on 16 vCPUs, summing to 3.2 min.", "Together these used 14 vCPU-hours."]}}